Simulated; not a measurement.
{"formula": "CdSe", "space_group": "P6_3mc", "property": "a dopant's or impurity's charge states, levels and formation energy", "of": {"defect": "Br on Se's site"}, "series": ["Guests on Se's site in CdSe (P6_3mc)", "Br on Se's site in different crystals"], "results": {"r²SCAN+rVV10": {"method": {"name": "r²SCAN+rVV10 supercell at one k-point, searched from several starting structures in PBEsol, corrected for its size, and set against HSE06's band edges, with the energies of the states that are stable or nearly so from a larger supercell of 96 atoms at four k-points", "program": "VASP 6.6.1 for the supercells and the alignment of the band edges, and our DFT code for the host's permittivities, gap in HSE06 and competing phases, with our own scripts for the search, the relaxations and the size correction", "known_error": "As it's run here, 16 levels of single donors were 0.12 eV from measured ones on average, or 39% of their mean depth. It gave no value for 4 more, which may be the harder ones. The tests of the method as it's run here weren't blind: the calculation, and our rules for which values count, were refined after results on those cases had been seen, though nothing was fitted to them. With earlier builds and no larger supercell, a blind test missed our pass mark on 20 donors, whose depths were 0.15 eV from measured ones on average (75% of the mean depth). Formation energies were checked only for 8 interstitial 3d metals in Si, and were 0.43 eV (16%) from measured ones on average, and mostly too low.", "formation_energies": "They are VASP's, all lowered by 0.03 eV, which is our DFT code's difference from it on single points at a charge of +1, each with its own elements. That is because VASP's PAW files here are lighter."}, "values": {"host_band_gap_in_HSE06_eV": 1.58, "stable_charges": [1, 0], "transition_levels": [{"charges": "+1/0", "rests_on": "a hydrogen-like model with r²SCAN's band mass", "above_valence_band_eV": 1.57, "below_conduction_band_eV": 0.02, "kind": "shallow donor"}], "formation_energy_with_fermi_level_at_valence_band_top_eV": {"+1": -1.06, "0": 0.51}, "formation_energy_with_fermi_level_in_mid_gap_eV": -0.27, "growth_for_these_energies": {"favours_the_defect": "most", "chemical_potentials_from_elements_at_0_K_eV": {"Br": -1.57, "Se": -1.45}, "in_equilibrium_with": ["elemental Cd", "solid CdBr₂ from the Materials Project"]}}, "bader_charges": {"method": "Bader's partition of r²SCAN+rVV10's density in our DFT code, on VASP's structures and spins, in units of e. They are usually much smaller than formal charges.", "by_the_cell's_charge": {"+1": {"guest": -0.58, "atom_that_it_replaces": -0.82, "nearest_neighbours": [{"element": "Cd", "count": 4, "mean_charge": 0.85, "in_the_perfect_crystal": 0.82}]}}}, "second_code": {"method": "Our DFT code repeated the stable states in r²SCAN+rVV10 as single points on VASP's structures and spins, with its own PAW files and its own energies of the elements. It then searched each for a lower electronic state, with the spin free and the atoms held. The structures, the band edges, any change in a larger supercell and any hydrogen-like estimate are taken from the first calculation, so those aren't checked.", "formation_energy_from_the_elements_in_mid_gap": {"VASP_eV": -0.36, "dft_eV": -0.39, "difference_as_percent": -7.8}, "search_by_charge": {"+1": "It found no state more than 0.05 eV lower."}}}, "HSE06": {"method": {"name": "HSE06 supercell at one k-point, with the atoms relaxed from where r²SCAN+rVV10 left them after a search in PBEsol, and corrected for its size, with r²SCAN+rVV10's changes of energy in a larger supercell of 96 atoms at four k-points", "program": "Our DFT code, after the semilocal runs in VASP 6.6.1, with our own scripts for the search, the relaxations and the size correction", "known_error": "As it's run here, 19 levels of single donors were 0.10 eV from measured ones on average, or 32% of their mean depth. It gave no value for 1 more, which may be the harder ones. The tests of the method as it's run here weren't blind: the calculation, and our rules for which values count, were refined after results on those cases had been seen, though nothing was fitted to them. With an earlier build of VASP, no larger supercell and the atoms held, a blind test missed our pass mark on 20 donors, whose depths were 0.13 eV from measured ones on average (59% of the mean depth)."}, "values": {"host_band_gap_eV": 1.58, "stable_charges": [1, 0], "transition_levels": [{"charges": "+1/0", "rests_on": "a hydrogen-like model with r²SCAN's band mass", "above_valence_band_eV": 1.57, "below_conduction_band_eV": 0.02, "kind": "shallow donor"}]}}, "DD-RSH-CAM": {"method": {"name": "DD-RSH-CAM supercell at one k-point, with the atoms relaxed from where r²SCAN+rVV10 left them after a search in PBEsol, and corrected for its size, with r²SCAN+rVV10's changes of energy in a larger supercell of 96 atoms at four k-points", "program": "Our DFT code, after the semilocal runs in VASP 6.6.1, with our own scripts for the search, the relaxations and the size correction", "known_error": "As it's run here, 20 levels of single donors were 0.15 eV from measured ones on average, or 50% of their mean depth, and mostly too deep. The tests of the method as it's run here weren't blind: the calculation, and our rules for which values count, were refined after results on those cases had been seen, though nothing was fitted to them. With an earlier build of VASP, no larger supercell and the atoms held, a blind test missed our pass mark on 17 donors, whose depths were 0.19 eV from measured ones on average (79% of the mean depth)."}, "values": {"host_band_gap_eV": 2.1, "stable_charges": [1, 0], "transition_levels": [{"charges": "+1/0", "rests_on": "a hydrogen-like model with r²SCAN's band mass", "above_valence_band_eV": 2.09, "below_conduction_band_eV": 0.02, "kind": "shallow donor"}]}}}, "agreement": "The functionals r²SCAN+rVV10, HSE06 and DD-RSH-CAM agree that this defect can turn positive (a donor level), and that it is stable at a charge of +1 and 0. A level counts here however deep it is, and needn't dope the crystal. The one level that can be compared is (+1/0): r²SCAN+rVV10, HSE06 and DD-RSH-CAM make it shallow by the same hydrogen-like model, and differ by 1% of the gap. These results aren't independent: the hybrids start from r²SCAN+rVV10's structures and spins, or from each other's, and try no other charge, and r²SCAN+rVV10 takes HSE06's band edges.", "formation_energy_from_the_elements_in_mid_gap": {"about": "The guest comes from its element at 0 K, and any atom that it replaces returns to its own, so no compound limits their chemical potentials. The Fermi level is in the middle of HSE06's gap, and each method has its own lowest charge there. The elements have r²SCAN's structures and magnetic orders in each method, but for weak moments and moves worth under 0.05 eV, and any change that r²SCAN found in a larger supercell is added in each. Unless it's noted otherwise, the r²SCAN and rev-vdW-DF2 values are VASP's, shifted by our DFT code's difference from it on single points in r²SCAN. The HSE06 value comes from the same code and supercells as its levels, with no dispersion forces. The rev-vdW-DF2 value comes from single points in VASP on r²SCAN's structures and spins, at each charge within 0.5 eV of the lowest in r²SCAN. HSE06's and rev-vdW-DF2's formation energies haven't been checked against measurements.", "r²SCAN+rVV10": {"program": "VASP, shifted towards our DFT code", "charge": 1, "energy_eV": -0.39}, "HSE06": {"program": "our DFT code", "charge": 1, "energy_eV": -0.42, "by_charge_with_fermi_level_at_valence_band_top_eV": {"+1": -1.21}}, "rev-vdW-DF2": {"program": "VASP, shifted towards our DFT code", "charge": 1, "energy_eV": -0.39}, "agreement": {"on_the_sign": "they agree", "spread_eV": 0.03, "spread_as_percent_of_the_mean_size": 7}}, "explaining_quantities": {"about": "These are for the first supercell, and the charges that came out stable, except those whose energy is only an estimate. Each functional relaxes from the last one's structure, and stops once it's predicted to gain under 8 meV more (16 in r²SCAN, after its first step), so distances may be a few hundredths of an Å off its own minimum, or still the last one's. One k-point can split bonds that should be equal, by as much as 6% for a soft centre in a narrow gap, and so a splitting of that size doesn't show a real distortion. A guest's move off its site may be false too. Orbitals are Kohn–Sham ones at the supercell's one k-point, which misses the band edges, and count from that functional's own valence-band top with no correction for the cell's charge, so they aren't transition levels. The nearest atoms needn't all be bonded.", "host_band_edges_on_r²SCAN+rVV10's_structure_with_the_mean_potentials_aligned": {"r²SCAN+rVV10": {"valence_band_top_eV": 0.0, "conduction_band_bottom_eV": 1.07}, "HSE06": {"valence_band_top_eV": -0.29, "conduction_band_bottom_eV": 1.3}}, "host_static_permittivity_in_r²SCAN_principal_values": [9.4, 9.4, 9.9], "r²SCAN+rVV10": {"moments_and_shares": "within VASP's atomic spheres", "nearest_atoms_of_the_replaced_atom_Å": {"Cd": [2.64, 2.64, 2.64, 2.65]}, "by_charge": {"+1": {"no_atom_moved_in_this_functional": true, "nearest_atoms_Å": {"Cd": [2.85, 2.86, 2.88, 2.89]}, "guest_off_its_site_Å": 0.01, "largest_move_of_a_host_atom_Å": 0.24, "the_cell's_moment_μB": 0, "highest_filled_orbital": {"eV": -0.25, "percent_on_the_guest": 1}, "lowest_empty_orbital": {"eV": 2.06, "percent_on_the_guest": 2}}}}, "HSE06": {"moments_and_shares": "Hirshfeld's and Voronoi's, in our DFT code", "nearest_atoms_of_the_replaced_atom_Å": {"Cd": [2.64, 2.64, 2.64, 2.65]}, "by_charge": {"+1": {"no_atom_moved_in_this_functional": true, "nearest_atoms_Å": {"Cd": [2.85, 2.86, 2.88, 2.89]}, "guest_off_its_site_Å": 0.01, "largest_move_of_a_host_atom_Å": 0.24, "the_cell's_moment_μB": 0, "highest_filled_orbital": {"eV": -0.28, "percent_on_the_guest": 0}, "lowest_empty_orbital": {"eV": 2.58, "percent_on_the_guest": 2}}}}, "DD-RSH-CAM": {"moments_and_shares": "Hirshfeld's and Voronoi's, in our DFT code", "nearest_atoms_of_the_replaced_atom_Å": {"Cd": [2.64, 2.64, 2.64, 2.65]}, "by_charge": {"+1": {"no_atom_moved_in_this_functional": true, "nearest_atoms_Å": {"Cd": [2.85, 2.86, 2.88, 2.89]}, "guest_off_its_site_Å": 0.01, "largest_move_of_a_host_atom_Å": 0.24, "the_cell's_moment_μB": 0, "highest_filled_orbital": {"eV": -0.28, "percent_on_the_guest": 0}, "lowest_empty_orbital": {"eV": 3.1, "percent_on_the_guest": 2}}}}}, "structure": {"host": {"relaxed_in": "r²SCAN+rVV10", "relaxed_by": "our DFT code", "cell": {"a": 4.316, "c": 7.043}, "sites": [["Cd", "2b", "1/3", "2/3", 0], ["Se", "2b", "1/3", "2/3", 0.3757]], "starting_structure": "a measured one from the Crystallography Open Database"}, "defect_in_r²SCAN+rVV10": {"supercell_vectors_Å": [[8.633, 0.0, -7.043], [-4.316, 7.476, -7.043], [4.316, 7.476, 7.043]], "the_16_nearest_atoms_from_the_guest_by_charge_Å": {"+1": [["Cd", -2.34, -1.34, 0.94], ["Cd", 0.0, 2.69, 0.96], ["Cd", -0.01, 0.0, -2.88], ["Cd", 2.36, -1.36, 0.95], ["Se", 0.0, 2.52, -3.51], ["Se", 2.18, -1.27, -3.51], ["Se", 2.15, -1.24, 3.54], ["Se", 2.19, 3.73, 0.0], ["Se", -2.14, -3.76, -0.01], ["Se", -2.19, -1.26, -3.51], ["Se", -2.18, 3.74, 0.0], ["Se", -0.01, 2.48, 3.55], ["Se", -4.33, 0.03, -0.01], ["Se", -2.16, -1.26, 3.54], ["Se", 4.33, 0.03, -0.01], ["Se", 2.15, -3.77, -0.01]]}}}, "notes": {"on all the methods": ["Charges from +1 to −1 were calculated, in a supercell of 48 atoms whose images lie 11.1 Å apart. There, at one mean-value k-point, away from Γ, VASP relaxed 16 defect structures with PBEsol, and then, with r²SCAN+rVV10, the best at each charge that the defect held. A relaxation stops, often at its first step in the second functional, once it is predicted to gain under 4 meV more in the first or 8 meV in the second (16 after its first step), and that gain is counted. One that runs out of steps may have up to 50 meV left. The size correction (after Kumagai and Oba) uses a static permittivity of 9.4 to 10.0 by axis. Of the structures in PBEsol, 4 began from random distortions, at a charge of +1. Where PBEsol left other forms near the best there, the lowest few were relaxed in r²SCAN+rVV10 too. Last, one in PBEsol began from the best structure of a nearby charge. That stage found no clearly lower state that is counted.", "At a charge of +1, it has 4 Cd at 2.85 to 2.89 Å, where Se had 4 Cd at 2.64 Å.", "At a charge of −1 the extra electrons spread widely from each of the search's usual starting structures that settled in PBEsol, whose conduction band lies too low. So four distorted starting structures were relaxed again at a k-point where that band lies 0.75 eV higher. The lowest structure that kept those electrons localised was relaxed in r²SCAN+rVV10 at the usual k-point, and kept them there too.", "Only the nearest neighbours are listed, so longer bonds may be left out.", "Every value leaves out spin–orbit coupling, which in r²SCAN+rVV10 narrows the host's gap by 0.12 eV (11%).", "The host was relaxed with its symmetry kept. On a coarser k-mesh that both codes took, VASP's gap with the supercell's PAW files differs from our DFT code's in HSE06 by −0.005 eV (−0.3%), and in DD-RSH-CAM by +0.011 eV (+0.5%).", "DD-RSH-CAM's share of exact exchange comes from the electronic permittivity in r²SCAN, and wasn't made self-consistent. Fitted to the screening in the random-phase approximation on r²SCAN's bands, its inverse range is 1.19 Å⁻¹.", "The search can still miss a lower structure. In 91 settled defects of a random sample, twelve further random starting structures at each charge that they held lowered the least energy at some Fermi level by over 0.1 eV in 11, in r²SCAN's first supercell. The median of those falls was 0.4 eV (17% of the gap), and the largest 1.9 eV. Counting unstable charges too, 27 of 424 states fell by over 0.1 eV. This record's values include no such further random structures.", "To scale any error here, 0.1 eV is 6.3% of this crystal's gap in HSE06. The tests and other runs of ours that the methods' notes cite mostly used earlier builds of the programs."], "on r²SCAN+rVV10": ["Aligned by the mean electrostatic potential, HSE06's valence-band top lies 0.29 eV below r²SCAN+rVV10's, and its conduction-band bottom 0.22 eV above r²SCAN+rVV10's, whose gap is 1.07 eV with the supercell's settings. Unless it is said below, a deep level stays put while those edges move, so its depth changes by that edge's shift.", "With r²SCAN+rVV10, VASP also relaxed the states that are stable or nearly so in a larger supercell, of 96 atoms whose images lie 14.1 Å apart, and corrected them likewise. That changed their energies by 0.00 eV at +1. In that cell they and the perfect crystal were last relaxed with four k-points in place of one, which by itself changed their energies by up to 0.01 eV. The results include those changes, while the structures are the first cell's. Any other charge takes the change of the nearest one that was repeated. Counting from the valence-band top, the first cell alone gave (+1/0) shallow, about 0.017 eV from the conduction-band bottom by a hydrogen-like model.", "The level (+1/0) is shallow: no deeper state of its electron was found by a search that began in PBEsol, and a hydrogen-like model with a calculated band mass of 0.11 free-electron masses binds it by roughly 0.017 eV.", "With the Fermi level at the valence-band top, the formation energy is 3.46 eV at a charge of −1. By these runs that charge is never stable, and in a larger cell the defect may not keep it.", "Br₂ is taken as no richer than at 1000 K and 1 bar, and all else is at 0 K. With the Fermi level less than 1.06 eV above the valence-band top its energy is below zero, so it would form until it had pushed the Fermi level back.", "The chemical potentials rest on energies at 0 K in r²SCAN+rVV10, by our DFT code, of the elements, the host and any competing phases, each relaxed within its symmetry and searched for lower magnetic states in small cells. Those phases were picked from lists of known and predicted crystals by earlier calculations and learned potentials' estimates, so one may have been missed. Unmeasured cells that seem to be only the host with a little of the guest weren't counted."], "on HSE06": ["Our DFT code then relaxed the perfect cell and three of the defect's structures in HSE06, on the same lattice but without dispersion forces. The perfect cell's atoms hardly moved. The valence-band top and the gap of 1.58 eV are HSE06's by our DFT code for the crystal's own cell, whose atoms were relaxed likewise, but on a k-mesh and with its symmetry kept. That hardly changed the gap.", "At each structure's end our DFT code searched for a lower electronic state, with the net spin free. The atoms were held in that search, so it can miss a state that is lower only once they have moved. For the states that count it found none more than 0.03 eV lower.", "With r²SCAN+rVV10, VASP also relaxed the states that are stable or nearly so in a larger supercell, of 96 atoms whose images lie 14.1 Å apart, and corrected them likewise. That changed their energies by 0.00 eV at +1. In that cell they and the perfect crystal were last relaxed with four k-points in place of one, which by itself changed their energies by up to 0.01 eV. HSE06 wasn't run in that cell, and its energies at those charges are given the same changes. Any other charge takes the change of the nearest one that was repeated.", "As the Fermi level rises through the gap, the defect's charge goes from +1 to 0. (+1/0) is shallow: no deeper state of its electron was found, and a hydrogen-like model with a calculated band mass of 0.11 free-electron masses binds it by roughly 0.017 eV. No negative state was found to be stable in the gap.", "Counting from the valence-band top, the study from r²SCAN+rVV10's energies, in the same gap, has (+1/0) shallow, about 0.017 eV from the conduction-band bottom by a hydrogen-like model.", "In HSE06 some of the charge is in a band at a charge of 0, so that state is left out.", "The defect's own relaxation in HSE06 gained 0.00 eV at +1 and 0.02 eV at −1.", "These further numbers aren't settled. A state at a charge of 0 isn't counted, since some of the charge is in a band. If it is counted, then by HSE06's own states, at +1, 0 and −1, (+1/0) lies 0.77 eV inside the conduction band. The energy of so spread an electron depends on the cell. At its one k-point, the perfect crystal's lowest empty level lies 1.09 eV above the conduction-band bottom, and the electron gains up to 0.10 eV by exchange with itself.", "A shallow level's depth isn't the hybrid's own, since the model takes the mass and permittivity that the study in r²SCAN used."], "on DD-RSH-CAM": ["Our DFT code then relaxed the perfect cell and three of the defect's structures in DD-RSH-CAM, on the same lattice but without dispersion forces. The perfect cell's atoms hardly moved. The valence-band top and the gap of 2.10 eV are DD-RSH-CAM's by our DFT code for the crystal's own cell, whose atoms were relaxed likewise, but on a k-mesh and with its symmetry kept. That hardly changed the gap. DD-RSH-CAM's share of exact exchange falls from 100% at short range to 16% at long range, which is the inverse of the crystal's electronic permittivity, and is half way between at 0.4 Å.", "At each structure's end our DFT code searched for a lower electronic state, with the net spin free. The atoms were held in that search, so it can miss a state that is lower only once they have moved. For the states that count it found none more than 0.03 eV lower.", "With r²SCAN+rVV10, VASP also relaxed the states that are stable or nearly so in a larger supercell, of 96 atoms whose images lie 14.1 Å apart, and corrected them likewise. That changed their energies by 0.00 eV at +1. In that cell they and the perfect crystal were last relaxed with four k-points in place of one, which by itself changed their energies by up to 0.01 eV. DD-RSH-CAM wasn't run in that cell, and its energies at those charges are given the same changes. Any other charge takes the change of the nearest one that was repeated.", "As the Fermi level rises through the gap, the defect's charge goes from +1 to 0. (+1/0) is shallow: no deeper state of its electron was found, and a hydrogen-like model with a calculated band mass of 0.11 free-electron masses binds it by roughly 0.017 eV. No negative state was found to be stable in the gap.", "Counting from the valence-band top, the study from r²SCAN+rVV10's energies, in HSE06's gap of 1.6 eV, has (+1/0) shallow, about 0.017 eV from the conduction-band bottom by a hydrogen-like model.", "In DD-RSH-CAM some of the charge is in a band at a charge of 0, so that state is left out.", "The defect's own relaxation in DD-RSH-CAM gained 0.00 eV at +1 and 0.02 eV at −1.", "These further numbers aren't settled. A state at a charge of 0 isn't counted, since some of the charge is in a band. If it is counted, then by DD-RSH-CAM's own states, at +1, 0 and −1, (+1/0) lies 0.61 eV inside the conduction band. The energy of so spread an electron depends on the cell. At its one k-point, the perfect crystal's lowest empty level lies 1.10 eV above the conduction-band bottom, and the electron gains up to 0.26 eV by exchange with itself.", "A shallow level's depth isn't the hybrid's own, since the model takes the mass and permittivity that the study in r²SCAN used."]}, "run_times": ["HSE06 single point, with a search for lower states, in our DFT code (48 atoms): 189 s on 8 vCPUs (AMD EPYC).", "HSE06 relaxation, with a search for lower states, in our DFT code, 4 runs (48 atoms): 92 to 508 s each on 8 vCPUs (AMD EPYC, Intel Xeon).", "HSE06 band edges of the host in our DFT code (4 atoms): 6 s on 16 vCPUs (AMD EPYC).", "HSE06 relaxation of the host's own cell in our DFT code (4 atoms): 55 s on 8 vCPUs (Intel Xeon).", "DD-RSH-CAM single point, with a search for lower states, in our DFT code (48 atoms): 236 s on 8 vCPUs (AMD EPYC).", "DD-RSH-CAM relaxation, with a search for lower states, in our DFT code, 4 runs (48 atoms): 107 to 790 s each on 8 vCPUs (AMD EPYC, Intel Xeon).", "DD-RSH-CAM band edges of the host in our DFT code (4 atoms): 9 s on 16 vCPUs (AMD EPYC).", "DD-RSH-CAM relaxation of the host's own cell in our DFT code (4 atoms): 51 s on 8 vCPUs (Intel Xeon).", "HSE06 single point of a reference in our DFT code, 2 runs (3 to 4 atoms): 9 to 17 s each on 8 vCPUs (AMD EPYC).", "r²SCAN+rVV10 single point, with a search for lower states, in our DFT code, 2 runs (48 atoms): 43 to 140 s each on 8 vCPUs (AMD EPYC, Intel Xeon).", "r²SCAN+rVV10 single point of a reference in our DFT code, 2 runs (3 to 4 atoms): 3 s each on 8 vCPUs (AMD EPYC)."]}